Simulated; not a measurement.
{"formula": "SrMg2Ag9", "space_group": "R-3m", "property": "plasma frequency and Fermi velocity", "method": {"name": "r²SCAN", "program": "The DFT code and BoltzTraP2 26.3.1", "known_error": "In our tests on 28 metals, its plasma frequencies missed the measured ones by 13% in the median and were mostly too high, most of all in the magnets Fe and FeSn, at 1.7 and 2.6 times the measured."}, "notes": ["BoltzTraP2 interpolated the bands from 5538 irreducible k-points. The sums over the Fermi surface are at 300 K, without spin–orbit coupling. The plasma frequency is Drude's, unscreened. All electrons are taken to have one mean free path λ, which isn't calculated. Correlations that make electrons heavier are left out."], "values": {"plasma_frequency_eV": 5.48, "rms_fermi_velocity_1e5_m_per_s": 8.77, "resistivity_times_mean_free_path_1e-16_ohm_m2": 15.1, "lowest_plasma_frequency_eV": 4.9, "highest_plasma_frequency_eV": 6.48, "resistivity_times_mean_free_path_along_best_axis_1e-16_ohm_m2": 11.4, "resistivity_times_mean_free_path_along_worst_axis_1e-16_ohm_m2": 18.0}, "structure": {"cell": {"a": 5.594, "c": 27.064}, "sites": [["Sr", "3a", 0, 0, 0], ["Mg", "6c", 0, 0, 0.148], ["Ag", "3b", 0, 0, 0.5], ["Ag", "6c", 0, 0, 0.3337], ["Ag", "18h", 0.1642, 0.8358, 0.247]], "relaxed_in": "r²SCAN", "starting_structure": "a calculated one from the Alexandria database"}, "ground_state": {"method": "r²SCAN", "program": "dft", "energy_above_hull_meV_per_atom": 52, "magnetic_order": "none"}, "notes_on_the_results": {"notes": ["The plasma frequency is 4.90 eV in the ab plane and 6.48 along c, with a root mean square of 5.48. On their own k-mesh, these sums have 0.30 states per eV and atom at the Fermi level.", "The resistivity times λ is 18.0 × 10⁻¹⁶ Ω m² in the ab plane and 11.4 along c, with a harmonic mean of 15.1."]}, "run_times": {"this_property": ["r²SCAN single point with band energies (12 atoms, 196 k-points, bands at 42 k-points): 58 s on 4 vCPUs (Intel Xeon).", "r²SCAN single point with band energies, 19 runs (12 atoms, 196 k-points): from 24 s (bands at 98 k-points) to 69 s (bands at 693 k-points) on 16 vCPUs (Intel Xeon), summing to 15 min.", "BoltzTraP2, band interpolation and Boltzmann transport, 5 runs (12 atoms, 7 bands): from 9 s (42 irreducible k-points) to 27 s (1,794 irreducible k-points) on 4 vCPUs (AMD EPYC), summing to 72 s.", "BoltzTraP2, band interpolation and Boltzmann transport (12 atoms, 7 bands, 5,538 irreducible k-points): 2.5 min on 32 vCPUs (AMD EPYC).", "Together these used 5.5 vCPU-hours."]}}